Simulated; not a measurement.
{"material": "amorphous As₃₉Se₅₂Te₉", "nominal_atomic_percent": {"As": 39.0, "Se": 52.0, "Te": 9.0}, "how_its_cells_were_made": "A learned potential (a NEP) cooled 6 melts of about 100 atoms (starting temperature 1200 K) at 0.7 K/ps, under 0.3 GPa, and another, PET-MAD, annealed them. VASP, in r²SCAN+rVV10 without spin, then relaxed each glass's atoms and volume at 0 K. The melts were cooled under a load, which was chosen to bring six trial glasses near their measured densities. So fast a quench leaves more disorder than a real glass has, and the composition may really crystallise or unmix.", "cell": "Number 3 of 6. One cell's values scatter about the glass's.", "atoms_in_the_cell": {"As": 38, "Se": 51, "Te": 9}, "structure": {"method": "A learned potential's quench, last relaxed in r²SCAN+rVV10 by our DFT code.", "cubic_cell_side_angstrom": 14.158, "positions_angstrom": {"As": [[3.71, 14.04, 5.51], [12.62, 5.53, 13.32], [3.06, 4.37, 13.63], [2.8, 9.19, 0.85], [3.95, 6.09, 8.44], [0.76, 6.93, 10.49], [13.41, 11.2, 1.64], [4.39, 13.2, 8.71], [6.82, 7.94, 5.59], [1.04, 9.9, 3.95], [14.07, 2.06, 3.25], [5.77, 2.65, 1.91], [8.69, 10.21, 13.31], [7.06, 13.27, 3.7], [8.17, 0.5, 14.04], [5.69, 4.69, 7.28], [13.33, 1.06, 5.43], [12.45, 4.01, 10.05], [12.58, 10.29, 7.12], [11.81, 13.74, 13.71], [5.63, 7.59, 13.47], [0.86, 5.35, 2.75], [7.71, 0.75, 7.1], [2.02, 12.5, 8.81], [5.96, 3.55, 9.51], [7.75, 4.7, 4.15], [9.76, 1.82, 4.53], [3.75, 6.03, 5.13], [2.86, 1.01, 11.69], [7.96, 11.34, 7.57], [8.92, 3.66, 12.12], [7.35, 9.07, 10.13], [2.57, 1.33, 1.05], [12.82, 7.34, 9.05], [11.31, 11.55, 10.84], [10.25, 11.22, 3.61], [3.87, 10.44, 11.52], [11.6, 5.0, 2.89]], "Se": [[9.59, 13.96, 5.86], [5.5, 2.44, 4.2], [14.04, 8.38, 7.18], [2.14, 5.66, 6.9], [5.24, 13.47, 2.09], [9.38, 10.08, 9.09], [4.67, 8.13, 11.23], [4.45, 8.2, 5.96], [8.01, 7.82, 13.38], [2.02, 12.41, 6.4], [0.53, 4.6, 10.85], [7.52, 6.27, 7.22], [7.85, 11.02, 3.19], [4.41, 4.69, 1.44], [1.11, 0.12, 2.55], [11.15, 5.65, 11.36], [0.66, 2.41, 6.71], [7.4, 1.78, 12.1], [11.02, 11.14, 1.3], [10.73, 8.92, 3.95], [13.91, 8.88, 2.19], [13.15, 12.48, 12.18], [6.61, 6.74, 3.51], [1.93, 10.21, 12.94], [3.67, 4.2, 9.92], [5.58, 12.45, 5.49], [7.2, 10.98, 11.6], [1.84, 3.43, 3.87], [10.01, 5.57, 4.6], [7.93, 4.03, 1.85], [10.7, 9.53, 12.09], [8.8, 2.73, 8.11], [12.53, 5.19, 8.0], [2.41, 7.07, 3.42], [1.14, 3.03, 0.07], [4.77, 13.86, 10.95], [7.93, 13.39, 8.95], [11.97, 0.38, 8.75], [12.27, 1.87, 13.04], [4.07, 1.11, 7.55], [6.02, 10.12, 8.41], [13.57, 11.77, 3.97], [9.66, 13.32, 12.67], [2.25, 13.76, 13.57], [2.77, 10.92, 2.53], [13.29, 6.03, 4.28], [13.02, 10.43, 9.53], [2.56, 10.19, 9.49], [11.68, 2.81, 5.54], [4.42, 2.55, 12.74], [5.19, 9.55, 0.59]], "Te": [[11.14, 6.8, 0.94], [7.35, 5.34, 10.89], [0.05, 1.4, 9.04], [6.25, 12.81, 14.04], [10.07, 1.8, 10.1], [10.46, 2.7, 0.58], [14.02, 7.69, 12.86], [10.77, 0.52, 2.46], [10.21, 9.06, 6.47]]}}, "density": {"method": "The volume that VASP's r²SCAN+rVV10 gave after the learned potential's quench.", "known_error": "It was about 4% under the measured density in 32 chalcogenide glasses and films.", "g_per_cm3": 4.69}, "thermal_conductivity": {"method": "Calculated by the harmonic theory of Allen and Feldman, in r²SCAN+rVV10 without spin, by our plane-wave PAW DFT code. That relaxed the cell's atoms again at its volume, to 0.003 eV/Å, and found its force constants by perturbation theory, at 300 eV and Γ. They were interpolated to 4×4×4 wavevectors, with the long-ranged forces of the Born charges. A mode's diffusivity sums its couplings to the others by the heat flux, and we gave that sum's delta function a Gaussian's standard deviation of 0.37 meV, which is four spacings of the lower half of the modes. The modes have Bose–Einstein statistics, and the structure is frozen at every temperature. Anharmonicity, the long free paths of sound waves, any electrons' heat and a film's interfaces are left out.", "known_error": "It usually reads low, and it failed its check on changes. For about 35 chalcogenide glasses and films at room temperature, it gave a median of about 0.75 of the measured value, and 0.6 to 1.15 for eight in ten. Most bulk selenides read about 0.7, as did Ge₂Sb₂Te₅, the best-measured film, while one laboratory's films and two Te-rich glasses mostly read high. It followed the changes among bulk Ge–Ga–Se glasses, but among like tellurides it did worse than assuming none. Other temperatures are unchecked, and many such glasses soften or crystallise below 600 K.", "at_300_k_w_per_m_k": 0.153, "along_x_y_and_z_at_300_k_w_per_m_k": [0.172, 0.12, 0.168], "by_temperature_w_per_m_k": {"100 K": 0.138, "150 K": 0.147, "200 K": 0.15, "250 K": 0.152, "300 K": 0.153, "400 K": 0.154, "500 K": 0.155, "600 K": 0.155}}, "dielectric_response": {"method": "Perturbation theory in r²SCAN+rVV10 by our DFT code, on one shifted k-point, with the ions' part from the harmonic modes at Γ. One soft mode can dominate that part in a cell.", "known_error": "These weren't checked against measurements, and defect levels in a quenched cell's gap can inflate them. In 99 chalcogenide cells the electronic constant was a median 6% above that of a method in VASP, and the static one 9%. In this cell, the program warned that the k-points may be too few for this response.", "electronic_dielectric_constant": 10.0, "static_dielectric_constant": 14.8, "mean_born_charges_e": {"As": 1.71, "Se": -1.31, "Te": 0.2}}, "run_times": ["r²SCAN+rVV10 relaxation, perturbation theory with a field and Allen–Feldman sums in our DFT code (98 atoms): 1,032 s on 16 vCPUs (AMD EPYC)."]}